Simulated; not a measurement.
{"formula": "HfFe2Pd9", "space_group": "P4/mmm", "property": "band gap", "method": {"name": "HSE06, without phonons or spin–orbit coupling", "program": "dft", "known_error": "In our tests HSE06 closed several narrow gaps, of up to 0.3 eV, and an optical one of 0.75 eV. A zero can also be false where the real crystal has a lower symmetry."}, "notes": ["The remaining notes are on the crystal's structure and ground state.", "r²SCAN puts the magnetic metals Cr, Fe and Co too low in energy beside many of their compounds, so one that has been made can seem unstable, most of all where that element is among its competing phases.", "r²SCAN can give a metal moments that are too large, or that the real one lacks, and can choose the wrong order."], "structure": {"cell": {"a": 3.913, "c": 11.678}, "sites": [["Hf", "1a", 0, 0, 0], ["Fe", "2g", 0, 0, 0.3391], ["Pd", "1c", 0.5, 0.5, 0], ["Pd", "2e", 0, 0.5, 0.5], ["Pd", "2h", 0.5, 0.5, 0.3358], ["Pd", "4i", 0, 0.5, 0.1723]], "relaxed_in": "r²SCAN", "starting_structure": "a calculated one from the Alexandria database"}, "values": {"band_gap_eV": 0.0}, "ground_state": {"method": "r²SCAN", "program": "dft", "energy_above_hull_meV_per_atom": 11, "band_gap_eV": 0.0, "band_gap_with_spin_orbit_eV": 0.0, "magnetic_order": "ferromagnetic"}, "notes_on_the_results": {"notes": ["Neither spin has a gap at the Fermi level in HSE06."]}, "run_times": {"this_property": ["HSE06 single point with band energies (12 atoms, 147 k-points, bands at 12 k-points, spin-polarised): 2.1 min on 16 vCPUs (AMD EPYC).", "HSE06 single point (12 atoms, 147 k-points, spin-polarised): 98 s on 16 vCPUs (Intel Xeon).", "Together these used 59 vCPU-minutes."]}}